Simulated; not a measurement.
{"formula": "GaTe", "space_group": "R-3m", "property": "phonon spectrum", "method": {"name": "harmonic phonons by finite displacements in r²SCAN+rVV10", "program": "The DFT code for the forces and phonopy 4.13 for the interpolation, with our own scripts for the force constants and sums", "known_error": "In our tests of r²SCAN on insulators without moments, the highest optical frequency at Γ, without any longitudinal shift, was typically 1.3% from the measured one (91 crystals) and the entropy at 298 K 1.2% (62), with nine in ten within about 6 and 4%, but one soft polar mode was 30% too low."}, "notes": ["The force constants are from frozen waves at 4 distinct wavevectors, on a superlattice that is at least 8 Å across.", "The LO–TO splitting is from Born charges and ε∞ found by perturbation theory with r²SCAN.", "The sums over the modes are given whether or not the crystal survives to each temperature, and leave out anharmonicity and thermal expansion.", "An instability between the calculated wavevectors could be missed, as could a weak one to a uniform strain.", "The Debye temperature is that of a Debye spectrum with the same mean frequency, and can lie far from the usual one, which rests on the sound waves.", "The dispersion's lines are in the reciprocal axes of the conventional cell, and run from Γ up to the wave that doubles the primitive cell. A point with * is interpolated, which is least sure for the lowest branches, and can make a real mode imaginary. At ζ = 0 the longitudinal modes have their shift for that direction. On a superlattice under 10 Å across, a low mode with * can be off by half or more, as one was in our test of HfVGe.", "Wavevectors q are in the reciprocal axes of the conventional cell.", "The values leave out spin–orbit coupling."], "caution": "Some of these results are doubtful; see the notes after them.", "structure": {"cell": {"a": 4.083, "c": 25.264}, "sites": [["Ga", "6c", 0, 0, 0.0478], ["Te", "6c", 0, 0, 0.2361]], "relaxed_in": "r²SCAN+rVV10", "starting_structure": "a guess, made by putting other elements into another crystal's structure, and relaxing or resizing it with learned potentials"}, "values": {"has_imaginary_modes": false, "highest_frequency_cm-1": 290, "optical_frequencies_at_gamma_cm-1": [48, 48, 102, 174, 174, 180, 180, 196, 290], "frequencies_at_zone_boundary_cm-1": {"q = (0, 0, 3/2)": [18, 18, 32, 46, 46, 96, 174, 174, 180, 180, 199, 290], "q = (1/2, 0, 1/2)": [42, 49, 67, 72, 97, 127, 169, 170, 175, 198, 198, 283], "q = (0, 1/2, 1)": [43, 52, 67, 70, 94, 128, 168, 169, 176, 194, 200, 284]}, "dispersion_cm-1": {"(ζ, 0, 0)": {"ζ = 0": [0, 0, 0, 48, 48, 102, 174, 174, 180, 196, 204, 290], "ζ = 3/8*": [45, 46, 61, 68, 97, 119, 170, 171, 176, 194, 201, 284], "ζ = 3/4*": [37, 38, 56, 58, 91, 102, 171, 178, 180, 191, 198, 286], "ζ = 9/8*": [26, 29, 40, 50, 62, 97, 173, 179, 180, 189, 197, 289], "ζ = 3/2": [43, 52, 67, 70, 94, 128, 168, 169, 176, 194, 200, 284]}, "(ζ, ζ, 0)": {"ζ = 0": [0, 0, 0, 48, 48, 102, 174, 174, 180, 196, 204, 290], "ζ = 1/6*": [36, 52, 56, 71, 87, 105, 173, 174, 183, 189, 200, 285], "ζ = 1/4*": [48, 52, 65, 90, 95, 116, 169, 176, 183, 190, 193, 283], "ζ = 1/3*": [50, 54, 55, 103, 104, 116, 167, 182, 183, 187, 187, 282], "ζ = 1/2": [43, 52, 67, 70, 94, 128, 168, 169, 176, 194, 200, 284]}, "(0, 0, ζ)": {"ζ = 0": [0, 0, 0, 48, 48, 102, 174, 174, 180, 180, 199, 290], "ζ = 3/8*": [7, 7, 12, 48, 48, 101, 174, 174, 180, 180, 199, 290], "ζ = 3/4*": [13, 13, 22, 47, 47, 99, 174, 174, 180, 180, 199, 290], "ζ = 9/8*": [17, 17, 29, 46, 46, 97, 174, 174, 180, 180, 199, 290], "ζ = 3/2": [18, 18, 32, 46, 46, 96, 174, 174, 180, 180, 199, 290]}}, "density_of_states": {"bin_width_cm-1": 20, "percent_of_modes": [1, 5, 18, 9, 10, 5, 2, 0, 20, 20, 2, 0, 0, 0, 8]}, "mean_frequency_cm-1": 135, "mean_frequency_by_element_cm-1": {"Ga": 163, "Te": 106}, "debye_temperature_of_the_mean_frequency_K": 258, "widest_gap_cm-1": 78, "branch_groups": [{"branches": 6, "range_cm-1": [0, 129], "kinetic_energy_percent": {"Te": 70, "Ga": 30}}, {"branches": 5, "range_cm-1": [167, 204], "kinetic_energy_percent": {"Ga": 65, "Te": 35}}, {"branches": 1, "range_cm-1": [282, 290], "kinetic_energy_percent": {"Ga": 94}}], "zero_point_energy_meV_per_atom": 25.0, "vibrational_free_energy_meV_per_atom": {"50 K": 24, "100 K": 17, "200 K": -9, "298 K": -46, "600 K": -203, "1000 K": -471}, "vibrational_entropy_J_per_K_mol_atoms": {"50 K": 7.3, "100 K": 17.2, "200 K": 31.5, "298 K": 40.8, "600 K": 57.8, "1000 K": 70.5}, "isochoric_heat_capacity_J_per_K_mol_atoms": {"50 K": 10.5, "100 K": 18.0, "200 K": 22.7, "298 K": 23.9, "600 K": 24.7, "1000 K": 24.8}, "isochoric_specific_heat_at_298_K_J_per_g_K": 0.242, "mean_on_site_force_constant_N_per_m": {"Ga": 133, "Te": 109}, "rms_displacement_along_one_axis_at_298_K_Å": {"Ga": 0.125, "Te": 0.121}, "rms_displacement_along_one_axis_at_0_K_Å": {"Ga": 0.047, "Te": 0.042}, "rms_displacement_by_axis_at_298_K_Å": {"Ga": {"c": 0.132, "perpendicular to c": 0.122}, "Te": {"c": 0.137, "perpendicular to c": 0.112}}}, "measured": ["Measured on GaTe (monoclinic, C2/m): Debye temperature 158 K.", "Measured on GaTe (C2/m): heat capacity 48.96 J/(mol K) (298.15 K, adiabatic calorimetry).", "Measured on GaTe (C2/m): heat capacity 11.816 cal/(mol K), or 24.719 J/(K·mol of atoms) (298 K).", "Measured on GaTe (C2/m): heat capacity 11.816 cal/(mol K) (298 K).", "Measured on GaTe (monoclinic, C2/m): highest zone-centre phonon 283.8 cm⁻¹ (angle-resolved polarized Raman).", "Measured on GaTe (C2/m): standard entropy 85.35 J/(mol K) (298 K).", "Measured on GaTe (C2/m): standard entropy 80.7 J/(mol K) (298 K, low-temperature calorimetry).", "Measured on GaTe (C2/m): standard entropy 85.4 J/(mol K) (298 K, calorimetry)."], "ground_state": {"method": "r²SCAN+rVV10", "program": "dft", "energy_above_hull_meV_per_atom": 6, "magnetic_order": "none"}, "notes_on_the_results": {"notes": ["The optical frequencies at Γ are without the shift of the longitudinal modes, which takes none above the highest.", "The zone's boundary is listed only where a wave doubles the cell. The softest mode there has 64% of its kinetic energy on Te and 36% on Ga, and moves the atoms mostly perpendicular to c.", "The displacements are rough, since they rest on long waves that slide layers, chains or molecules past one another.", "The remaining notes are on the crystal's structure and ground state.", "The crystal lies 6 meV per atom above another structure of this formula, a measured one (COD 2107252) in space group C2/m.", "In r²SCAN+rVV10, a gap as narrow as this crystal's is often half the real one, or less."]}, "run_times": {"this_property": ["r²SCAN+rVV10 single point, 5 runs (4 atoms, 400 k-points): 12 to 30 s each on 4 vCPUs (AMD EPYC), summing to 2.1 min.", "r²SCAN+rVV10 single point, 10 runs (8 atoms, 200 k-points): 14 to 19 s each on 16 vCPUs (AMD EPYC), summing to 2.6 min.", "r²SCAN DFPT permittivity and Born charges with their ground state (4 atoms, 242 k-points, 512-point k-mesh for the density and further k-points of its own for the field's response): 1.9 min on 4 vCPUs (Intel Xeon).", "phonopy, phonon spectrum and thermal properties from given force constants (4 atoms): 2 s on 4 vCPUs (AMD EPYC).", "phonopy, phonon density of states from given force constants (4 atoms): 1 s on 4 vCPUs (AMD EPYC).", "phonopy, phonon dispersion from given force constants (4 atoms): 1 s on 4 vCPUs (AMD EPYC).", "Together these used 58 vCPU-minutes."]}}